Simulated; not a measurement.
{"subject": "A step of wet etching: the Si–Si bond of SiF₃–SiH₃, attacked in water by F⁻, with 3 further water molecules", "context": "The cluster is a free molecule that stands for one site of silicon, with no lattice to hold it. The etchant is met in ammonium fluoride and buffered HF. Clusters and etchants are crossed systematically, so this needn't be a workable etch, and one step's rate isn't a film's etch rate.", "cluster_smiles": "F[Si:1](F)(F)[SiH3:2]", "etchant_smiles": "[F-:3]", "numbered_atoms": "1 is the centre, 2 leaves it, and 3 or an atom like it attacks. Protons on N, O, S and halogens are free to move, so the names are of the starting forms.", "total_charge": -1, "method": {"search": "A learned potential (OrbMol-v2), with a correction for the solvent that we fitted to DFT, searched at random for the complexes, intermediates and saddles, with protons passing directly or by way of the other molecules. It kept only paths on which the named etchant breaks the named bond, though a water may bind the centre too, and which leave the cluster's other bonds whole. So an attack by another of the molecules, on another bond or on a capping group may be faster. Most of that search ran on a quicker network that we taught to copy the potential, which then refined the lowest. All structures are closed shells, so no path by way of radicals, or of the solid's own electrons and holes, was searched.", "structures_and_vibrations": "B3LYP-D4 in PySCF, in a C-PCM continuum of water with SMD's radii (but at least 2 Å for metals), then converged the lowest candidates, followed each saddle downhill to both its ends by relaxations in short steps, and gave the vibrations, by differences of its forces. Its basis is def2-SVP on H to F, and def2-TZVP on heavier atoms without the main groups' f functions, with diffuse functions on N, chalcogens and halogens. Every structure, vibration and energy here is from DFT or beyond. ", "energies": "Final energies are single points by PySCF, in the def2-TZVPD basis with density fitting, in SMD's continuum of water at 25 °C, with SMD18's radii for Br and I and at least 2 Å for each metal. Elements past Kr have def2's scalar-relativistic core potentials, and there is no other relativity, no spin–orbit coupling and no counterpoise correction. The second continuum is C-PCM, with 1.2 times the van der Waals radii (1.32 Å for H, and at least 2.4 Å for metals) and no surface tensions. The values in a vacuum are on the same structures. There most ions with two or more negative charges don't bind their last electrons, which only the basis holds in. CCSD(T) is a composite estimate of its basis limit in a vacuum, with ωB97M-V's solvation energy added: Hartree–Fock in quadruple zeta, MP2's correlation extrapolated from triple and quadruple zeta (both by PySCF), and Psi4's DLPNO-CCSD(T) less its local MP2 in triple zeta, with its normal cut-offs, but for a tight one on pairs and looser ones on triples. The bases are jun-cc-pV(n+d)Z for H, B to F and Al to Cl, cc-pwCVnZ for the d block, and aug-cc-pwCVnZ less its highest diffuse shell for the heavier p block, with core potentials from Cu on. The d block's outer cores and the heavier p block's d shells are correlated, and other cores are frozen. On 14 small reactions of ours, the local approximation was 0.014 eV (0.6% of their mean size) from canonical CCSD(T) on average, and at most 0.04 eV (3%), and bound every complex a little too weakly.", "charges_and_bond_orders": "Charges, Wiberg's bond orders (both in intrinsic atomic orbitals) and frontier levels are ωB97M-V's in SMD. Atoms are numbered by their lines in that point's own structure, and angles are in degrees.", "free_energies": "A free energy adds to each method's energy the zero-point and thermal terms of a rigid rotor and harmonic oscillator, with Grimme's free-rotor entropy for soft modes, at 1 mol/L. Each state is the lowest arrangement that was found for it, with no symmetry number or entropy of conformers, so values are for one bond. Changes of conformer and of hydrogen bonds, the moves of protons away from an intermediate's centre or within the reactants' and products' complexes, and a metal's uptake of water are all taken to be fast.", "barriers_and_rates": "The barrier is the largest rise in free energy along the path, from the separate reactants, their complex, or any intermediate that is reached before that rise's top. B3LYP-D4, with estimated thermal terms, judges which minima off the path are so reached. But where such a minimum seemed deep enough to raise the barrier, and its way in lay within about 30 kJ/mol of that top, ωB97M-V at 25 °C settles it for all methods. Every method's barrier is along the path that is lowest by ωB97M-V, which needn't be its own lowest. Rates are Eyring's, with no tunnelling or recrossing. The continuum is that of pure water at 25 °C at every temperature, which is a rough stand-in for a hot or concentrated bath, and its own entropy is counted in the energy. Bringing molecules together costs a gas's entropy here, so a barrier from the separate reactants probably grows too fast with temperature, by roughly 15 kJ/mol in 100 K, and these rates give no reliable activation energy."}, "known_errors": "These calculations missed their check against measurements, in every method. On 31 measured rates of molecules in water, ωB97M-V's barriers are 13 kJ/mol (17%) off on average, which is over a hundredfold in rate. It orders 49 of 53 clearly different pairs of molecules' rates rightly, but its differences are about as far off as the measured ones are large. Against 19 etch rates of Si, Ge and their compounds, each taken as one site's barrier, it's 27 kJ/mol (30%) off, and orders only 16 of 21 clear pairs rightly, so it doesn't predict selectivities. Its 22 activation energies are 30 kJ/mol (51%) too low on average. No molecule tested an oxidation, fluoride's attack on Si, or any bond of Si or Ge but Si–O, and nothing tested HfO₂, ZrO₂, a low-k film or any III–V compound but AlN. For Si–Si and Si–H bonds, ωB97M-V's barriers are 4 kJ/mol (5%) off on average against five etch rates of silicon, in baths with no oxidant. In our own tests, three new searches in place of the one, with an earlier and less thorough way of following them up, moved 102 barriers by 4 kJ/mol (6%) on average, 13 of them by over 10, and by at most 26. Converging and vibrating the structures again in a triple-zeta basis on every atom moved 21 smaller cases' barriers by 1.2 kJ/mol (1.4%) on average, and by at most 4. The forces leave out the grid's response. Adding it, on a finer grid, moved 34 structures' free energies by 0.3 kJ/mol on average (0.4% of a typical barrier), and by at most 3.", "separate_reactants": {"about": "The zero of every level is the cluster alone at 1 mol/L, and the etchant together with its waters at 1 mol/L, each in the continuum.", "cluster": {"centre": "Si2", "centre's_charge": 1.7, "centre's_neighbours": [{"atoms": "Si2–Si5", "group": "SiH₃, which leaves", "length_ang": 2.333, "bond_order": 0.93, "charge": 0.36}, {"atoms": "Si2–F1", "group": "F", "length_ang": 1.603, "bond_order": 0.65, "charge": -0.58, "hydrogen_bonds_accepted": 0, "angle_from_the_leaving_atom": 114}, {"atoms": "Si2–F3", "group": "F", "length_ang": 1.603, "bond_order": 0.65, "charge": -0.58, "hydrogen_bonds_accepted": 0, "angle_from_the_leaving_atom": 114}, {"atoms": "Si2–F4", "group": "F", "length_ang": 1.603, "bond_order": 0.65, "charge": -0.58, "hydrogen_bonds_accepted": 0, "angle_from_the_leaving_atom": 114}], "highest_filled_eV": -11.341, "lowest_empty_eV": 0.839}, "etchant_with_its_waters": {"molecules": "F⁻ + 3 H₂O", "highest_filled_eV": -11.043, "imaginary_modes_counted_as_real_per_cm": ["44i"]}}, "mechanism": "associative: the centre takes a new group, and the bond breaks afterwards", "lowest_path_found": [{"point": "held point 1", "what": "No lower saddle was found for this part, in which Si2–F6 forms. In its place this is the structure relaxed with Si2–F6 held apart, from which DFT falls to the bonded side when it's let go.", "force_left_on_that_bond_eV_per_ang": 0.07, "free_energy_at_25_C_kJ_per_mol": {"ωB97M-V": 31.6, "PBE0-D3(BJ)": 35.0, "r²SCAN-D4": 28.5, "LC-ωPBE-D3(BJ)": 34.4, "CCSD(T)": 35.2, "ωB97M-V in C-PCM": 37.3}, "energy_without_thermal_terms_by_ωB97M-V_kJ_per_mol": -25.8, "centre": "Si2", "centre's_charge": 1.67, "centre's_neighbours": [{"atoms": "Si2–Si5", "group": "SiH₃, which leaves", "length_ang": 2.333, "bond_order": 0.93, "charge": 0.35}, {"atoms": "Si2–F1", "group": "F", "length_ang": 1.602, "bond_order": 0.65, "charge": -0.57, "hydrogen_bonds_accepted": 0, "angle_from_the_leaving_atom": 117}, {"atoms": "Si2–F3", "group": "F", "length_ang": 1.603, "bond_order": 0.65, "charge": -0.57, "hydrogen_bonds_accepted": 0, "angle_from_the_leaving_atom": 116}, {"atoms": "Si2–F4", "group": "F", "length_ang": 1.61, "bond_order": 0.64, "charge": -0.58, "hydrogen_bonds_accepted": 0, "angle_from_the_leaving_atom": 109}, {"atoms": "Si2–F6", "group": "F", "length_ang": 3.278, "bond_order": 0, "charge": -0.69, "hydrogen_bonds_accepted": 3, "angle_from_the_leaving_atom": 79}], "other_imaginary_modes_counted_as_real_per_cm": ["20i"]}, {"point": "intermediate 1", "what": "an adduct", "molecules": "Si₂H₃F₄⁻ + 3 H₂O", "free_energy_at_25_C_kJ_per_mol": {"ωB97M-V": -23.2, "PBE0-D3(BJ)": -17.7, "r²SCAN-D4": -23.0, "LC-ωPBE-D3(BJ)": -17.1, "CCSD(T)": -18.5, "ωB97M-V in C-PCM": -26.5}, "energy_without_thermal_terms_by_ωB97M-V_kJ_per_mol": -92.0, "centre": "Si2", "centre's_charge": 1.69, "centre's_neighbours": [{"atoms": "Si2–Si5", "group": "SiH₃, which leaves", "length_ang": 2.346, "bond_order": 0.89, "charge": 0.27}, {"atoms": "Si2–F1", "group": "F", "length_ang": 1.642, "bond_order": 0.6, "charge": -0.6, "hydrogen_bonds_accepted": 0, "angle_from_the_leaving_atom": 124}, {"atoms": "Si2–F3", "group": "F", "length_ang": 1.653, "bond_order": 0.57, "charge": -0.59, "hydrogen_bonds_accepted": 1, "angle_from_the_leaving_atom": 123}, {"atoms": "Si2–F4", "group": "F", "length_ang": 1.736, "bond_order": 0.47, "charge": -0.63, "hydrogen_bonds_accepted": 1, "angle_from_the_leaving_atom": 93}, {"atoms": "Si2–F6", "group": "F", "length_ang": 1.71, "bond_order": 0.5, "charge": -0.65, "hydrogen_bonds_accepted": 0, "angle_from_the_leaving_atom": 89}]}, {"point": "saddle 1", "what": "Between the two ends of its descents, Si2–O9 forms.", "unstable_mode_per_cm": "66i", "that_mode_mostly_changes": ["Si2–O9"], "free_energy_at_25_C_kJ_per_mol": {"ωB97M-V": -5.6, "PBE0-D3(BJ)": 5.0, "r²SCAN-D4": -4.7, "LC-ωPBE-D3(BJ)": 4.6, "CCSD(T)": 5.0, "ωB97M-V in C-PCM": -11.2}, "energy_without_thermal_terms_by_ωB97M-V_kJ_per_mol": -79.3, "centre": "Si2", "centre's_charge": 1.68, "centre's_neighbours": [{"atoms": "Si2–Si5", "group": "SiH₃, which leaves", "length_ang": 2.357, "bond_order": 0.88, "charge": 0.26}, {"atoms": "Si2–F1", "group": "F", "length_ang": 1.735, "bond_order": 0.47, "charge": -0.62, "hydrogen_bonds_accepted": 1, "angle_from_the_leaving_atom": 92}, {"atoms": "Si2–F3", "group": "F", "length_ang": 1.663, "bond_order": 0.57, "charge": -0.61, "hydrogen_bonds_accepted": 0, "angle_from_the_leaving_atom": 153}, {"atoms": "Si2–F4", "group": "F", "length_ang": 1.71, "bond_order": 0.5, "charge": -0.65, "hydrogen_bonds_accepted": 0, "angle_from_the_leaving_atom": 89}, {"atoms": "Si2–F6", "group": "F", "length_ang": 1.655, "bond_order": 0.56, "charge": -0.62, "hydrogen_bonds_accepted": 0, "angle_from_the_leaving_atom": 106}, {"atoms": "Si2–O9", "group": "OH₂", "length_ang": 2.647, "bond_order": 0.11, "charge": -0.79, "hydrogen_bonds_accepted": 0, "angle_from_the_leaving_atom": 80}]}, {"point": "intermediate 2", "what": "an adduct", "molecules": "Si₂H₅OF₄⁻ + 2 H₂O", "free_energy_at_25_C_kJ_per_mol": {"ωB97M-V": -11.5, "PBE0-D3(BJ)": -0.3, "r²SCAN-D4": -13.1, "LC-ωPBE-D3(BJ)": -2.4, "CCSD(T)": 1.1, "ωB97M-V in C-PCM": -16.0}, "energy_without_thermal_terms_by_ωB97M-V_kJ_per_mol": -89.7, "centre": "Si2", "centre's_charge": 1.67, "centre's_neighbours": [{"atoms": "Si2–Si5", "group": "SiH₃, which leaves", "length_ang": 2.376, "bond_order": 0.83, "charge": 0.21}, {"atoms": "Si2–F1", "group": "F", "length_ang": 1.709, "bond_order": 0.49, "charge": -0.65, "hydrogen_bonds_accepted": 0, "angle_from_the_leaving_atom": 93}, {"atoms": "Si2–F3", "group": "F", "length_ang": 1.71, "bond_order": 0.49, "charge": -0.65, "hydrogen_bonds_accepted": 0, "angle_from_the_leaving_atom": 96}, {"atoms": "Si2–F4", "group": "F", "length_ang": 1.703, "bond_order": 0.49, "charge": -0.65, "hydrogen_bonds_accepted": 0, "angle_from_the_leaving_atom": 96}, {"atoms": "Si2–F6", "group": "F", "length_ang": 1.742, "bond_order": 0.46, "charge": -0.62, "hydrogen_bonds_accepted": 1, "angle_from_the_leaving_atom": 94}, {"atoms": "Si2–O8", "group": "OH₂", "length_ang": 1.958, "bond_order": 0.37, "charge": -0.69, "hydrogen_bonds_accepted": 0, "angle_from_the_leaving_atom": 179}]}, {"point": "saddle 2", "what": "Between the two ends of its descents, Si2–Si5 breaks, H14 moves from O7 to O8 and H18 moves from O8 to Si5.", "unstable_mode_per_cm": "73i", "that_mode_mostly_changes": ["Si2–Si5"], "free_energy_at_25_C_kJ_per_mol": {"ωB97M-V": 51.2, "PBE0-D3(BJ)": 59.4, "r²SCAN-D4": 43.9, "LC-ωPBE-D3(BJ)": 74.3, "CCSD(T)": 63.4, "ωB97M-V in C-PCM": 45.8}, "energy_without_thermal_terms_by_ωB97M-V_kJ_per_mol": -16.5, "centre": "Si2", "centre's_charge": 2.03, "centre's_neighbours": [{"atoms": "Si2–Si5", "group": "SiH₃, which leaves", "length_ang": 3.44, "bond_order": 0.13, "charge": -0.27}, {"atoms": "Si2–F1", "group": "F", "length_ang": 1.65, "bond_order": 0.58, "charge": -0.6, "hydrogen_bonds_accepted": 0, "angle_from_the_leaving_atom": 72}, {"atoms": "Si2–F3", "group": "F", "length_ang": 1.626, "bond_order": 0.59, "charge": -0.61, "hydrogen_bonds_accepted": 0, "angle_from_the_leaving_atom": 173}, {"atoms": "Si2–F4", "group": "F", "length_ang": 1.652, "bond_order": 0.56, "charge": -0.62, "hydrogen_bonds_accepted": 0, "angle_from_the_leaving_atom": 82}, {"atoms": "Si2–F6", "group": "F", "length_ang": 1.655, "bond_order": 0.56, "charge": -0.62, "hydrogen_bonds_accepted": 0, "angle_from_the_leaving_atom": 80}, {"atoms": "Si2–O7", "group": "OH₂", "length_ang": 1.789, "bond_order": 0.5, "charge": -0.72, "hydrogen_bonds_accepted": 0, "angle_from_the_leaving_atom": 88}], "other_changing_bonds": [{"atoms": "O7–H14", "length_ang": 1.029, "bond_order": 0.63}, {"atoms": "O8–H14", "length_ang": 1.527, "bond_order": 0.19}]}, {"point": "the products' complex", "molecules": "SiHOF₄⁻ + SiH₄ + 2 H₂O", "free_energy_at_25_C_kJ_per_mol": {"ωB97M-V": -141.0, "PBE0-D3(BJ)": -116.6, "r²SCAN-D4": -136.8, "LC-ωPBE-D3(BJ)": -123.6, "CCSD(T)": -136.4, "ωB97M-V in C-PCM": -145.5}, "energy_without_thermal_terms_by_ωB97M-V_kJ_per_mol": -204.5, "centre": "Si2", "centre's_charge": 2.04, "centre's_neighbours": [{"atoms": "Si2–Si5", "group": "SiH₄, which leaves", "length_ang": 4.146, "bond_order": 0, "charge": 0.57}, {"atoms": "Si2–F1", "group": "F", "length_ang": 1.64, "bond_order": 0.59, "charge": -0.61, "hydrogen_bonds_accepted": 0}, {"atoms": "Si2–F3", "group": "F", "length_ang": 1.64, "bond_order": 0.58, "charge": -0.61, "hydrogen_bonds_accepted": 0}, {"atoms": "Si2–F4", "group": "F", "length_ang": 1.689, "bond_order": 0.52, "charge": -0.65, "hydrogen_bonds_accepted": 0}, {"atoms": "Si2–F6", "group": "F", "length_ang": 1.726, "bond_order": 0.48, "charge": -0.62, "hydrogen_bonds_accepted": 1}, {"atoms": "Si2–O7", "group": "OH", "length_ang": 1.645, "bond_order": 0.75, "charge": -0.94, "hydrogen_bonds_accepted": 0}]}], "barrier": {"at_25_C_kJ_per_mol": {"ωB97M-V": 74.4, "PBE0-D3(BJ)": 77.1, "r²SCAN-D4": 66.9, "LC-ωPBE-D3(BJ)": 91.4, "CCSD(T)": 82.0, "ωB97M-V in C-PCM": 72.2}, "range_over_the_methods_kJ_per_mol": 24.5, "that_range_as_percent_of_ωB97M-V's_barrier": 33, "by_ωB97M-V_it_runs": "from intermediate 1 to saddle 2", "its_parts_by_ωB97M-V_kJ_per_mol": {"energy_in_a_vacuum": 126.2, "the_continuum": -50.7, "zero_point_energy": -4.7, "thermal_enthalpy": -4.0, "minus_T_times_entropy": 7.7}, "the_same_rise_by_the_structures'_B3LYP-D4_kJ_per_mol": 94.7}, "rates": [{"celsius": 25, "barrier_by_ωB97M-V_kJ_per_mol": 74.4, "log10_of_the_rate_per_second_with_1_mol_per_L_of_etchant": {"ωB97M-V": -0.2, "PBE0-D3(BJ)": -0.7, "r²SCAN-D4": 1.1, "LC-ωPBE-D3(BJ)": -3.2, "CCSD(T)": -1.6, "ωB97M-V in C-PCM": 0.1}, "log10_of_the_dilute_rate_constant_from_the_separate_reactants_by_ωB97M-V_L_per_mol_s": 3.8}, {"celsius": 80, "barrier_by_ωB97M-V_kJ_per_mol": 75.7, "log10_of_the_rate_per_second_with_1_mol_per_L_of_etchant": {"ωB97M-V": 1.7, "PBE0-D3(BJ)": 1.3, "r²SCAN-D4": 2.8, "LC-ωPBE-D3(BJ)": -0.8, "CCSD(T)": 0.6, "ωB97M-V in C-PCM": 2.0}}], "no_reactants'_complex": "By ωB97M-V at 25 °C, the lowest that was found lies above both the separate reactants and a saddle or held point that leads on from it, so it's left out, and the path starts from the separate reactants.", "net_reaction": {"about": "That bond's reaction with the neutral reagent, between separate molecules in the continuum with no explicit water, each at 1 mol/L but for water, which is pure. Against eight measured equilibria, ωB97M-V's net reactions are 28 kJ/mol (109%) too favourable for the four in which HF replaces a borate's OH, and 6 (47%) off on average for the rest. Against the NBS tables (Wagman et al., J. Phys. Chem. Ref. Data 11, Suppl. 2, 1982), ωB97M-V in SMD hydrates a lone HF 14 kJ/mol (43%) too weakly, and a water 4 kJ/mol (16%) too strongly, which by itself makes the side with HF too high.", "smiles": "F + F[Si](F)(F)[SiH3] >> F[Si](F)(F)F + [SiH4]", "free_energy_at_25_C_kJ_per_mol": {"ωB97M-V": -131.4, "PBE0-D3(BJ)": -113.3, "r²SCAN-D4": -132.9, "LC-ωPBE-D3(BJ)": -116.1, "CCSD(T)": -133.4, "ωB97M-V in C-PCM": -133.7}, "energy_without_thermal_terms_by_ωB97M-V_kJ_per_mol": -126.6}, "other_saddles_or_held_points": {"about": "These are the structures' own B3LYP-D4 energies, with no thermal terms, above the separate reactants. None is on the paths above.", "list": [{"between": ["an adduct", "an adduct"], "is_a_saddle": true, "energy_kJ_per_mol": -25.6, "changing_bonds_ang": ["Si–O 2.24", "Si–O 3.24"]}, {"between": ["an adduct", "an adduct"], "is_a_saddle": true, "energy_kJ_per_mol": -18.8, "changing_bonds_ang": ["Si–F 2.09", "F–H 1.24", "O–H 1.12"]}, {"between": ["the products' complex", "an intermediate with the bond broken and a new group on the centre"], "is_a_saddle": true, "energy_kJ_per_mol": -6.9, "changing_bonds_ang": ["Si–H 2.26", "O–H 1.16", "O–H 1.25", "O–H 1.03"]}, {"between": ["intermediate 2", "an intermediate with the bond broken and a new group on the centre"], "is_a_saddle": true, "energy_kJ_per_mol": 17.3, "changing_bonds_ang": ["Si–Si 3.82"]}, {"between": ["the products' complex", "an adduct"], "is_a_saddle": true, "energy_kJ_per_mol": 35.3, "changing_bonds_ang": ["Si–Si 2.96", "Si–H 2.25", "O–H 1.02", "O–H 1.10", "O–H 1.36"]}, {"between": ["an intermediate with the bond broken and a new group on the centre", "an intermediate with the bond broken and a new group on the centre"], "is_a_saddle": false, "energy_kJ_per_mol": 61.9, "changing_bonds_ang": ["Si–O 3.37"]}]}, "starts_in_the_search": 7456, "series": ["Si–SiH₃, with F or SiH₃ on the centre, in which what changes is the number of SiH₃ groups on the centre", "Si–SiH₃, with H or F on the centre, in which what changes is the number of F groups on the centre", "Si–SiH₃, with OH or F on the centre, in which what changes is the number of F groups on the centre", "MF₃–M′H₃, in which what changes is the elements M and M′", "SiF₃ bound to a larger piece of Si or SiGe, in which what changes is the group that leaves", "SiF₃ bound to a substituted Si, in which what changes is the group that leaves", "SiF₃ bound to a dopant, in which what changes is the group that leaves", "SiF₃–SiH₃ with each etchant"], "structures_ang": {"the separate cluster": ["F 1.771 1.424 -0.032", "Si 0.214 1.066 0.100", "F -0.516 1.972 -1.004", "F -0.239 1.682 1.509", "Si -0.243 -1.211 -0.113", "H 0.232 -1.633 -1.451", "H 0.488 -1.914 0.967", "H -1.707 -1.386 0.023"], "held point 1": ["F -1.552 0.149 1.328", "Si -1.476 -0.820 0.054", "F -1.681 0.119 -1.228", "F -2.846 -1.661 0.140", "Si 0.326 -2.299 -0.052", "F 1.056 1.256 -0.088", "O -0.661 3.167 0.249", "O 1.136 0.644 -2.606", "O 1.641 0.102 2.154", "H 0.444 -2.932 1.282", "H -0.076 -3.312 -1.060", "H 1.569 -1.622 -0.459", "H -0.012 2.417 0.127", "H -1.441 2.753 0.643", "H 0.218 0.436 -2.834", "H 1.104 0.871 -1.635", "H 0.840 0.177 2.691", "H 1.412 0.554 1.293"], "intermediate 1": ["F -0.890 -0.272 3.429", "Si -0.651 -0.484 1.818", "F -1.979 -0.079 0.921", "F -0.125 1.168 1.714", "Si 1.339 -1.291 0.873", "F -1.223 -2.091 1.936", "O -1.912 -0.821 -1.895", "O 0.638 2.461 -0.564", "O 0.448 0.514 -2.493", "H 1.033 -2.116 -0.326", "H 2.298 -0.229 0.470", "H 2.025 -2.178 1.854", "H -1.062 -0.371 -2.108", "H -2.064 -0.607 -0.959", "H -0.001 3.171 -0.732", "H 0.338 2.043 0.271", "H 0.548 1.219 -1.805", "H 1.240 -0.037 -2.405"], "saddle 1": ["F -1.023 -0.826 -1.193", "Si -1.323 -1.342 0.436", "F -0.718 -2.827 -0.001", "F -1.378 -1.886 2.057", "Si -1.115 0.862 1.246", "F -2.937 -1.584 0.160", "O 0.639 0.914 -2.462", "O 2.403 1.057 -0.370", "O 1.298 -1.200 0.777", "H -0.797 1.885 0.210", "H -0.081 0.994 2.310", "H -2.403 1.294 1.872", "H 0.144 1.728 -2.638", "H 1.788 1.116 -1.143", "H 1.729 -0.400 0.389", "H -0.007 0.313 -2.031", "H 1.582 -1.932 0.209", "H 2.202 1.835 0.171"], "intermediate 2": ["F 1.296 1.648 1.582", "Si 0.886 0.273 0.654", "F 2.504 0.143 0.118", "F -0.771 0.590 0.892", "Si 1.132 -1.207 2.496", "F 0.456 -0.987 -0.469", "O -1.533 1.429 -2.237", "O 0.700 1.507 -0.854", "O -1.855 -1.247 -1.823", "H 0.978 -2.663 2.175", "H 0.148 -0.963 3.600", "H 2.471 -1.113 3.164", "H -2.234 1.947 -1.811", "H -1.802 0.482 -2.126", "H -0.169 1.486 -1.369", "H 1.417 1.417 -1.502", "H -1.049 -1.239 -1.259", "H -2.576 -1.504 -1.229"], "saddle 2": ["F -0.434 -2.408 1.415", "Si -1.051 -1.357 0.301", "F -2.358 -2.175 -0.216", "F -1.747 -0.471 1.509", "Si 1.834 0.014 1.576", "F 0.042 -1.897 -0.818", "O -1.233 0.107 -0.709", "O -0.433 2.201 0.481", "O -0.122 0.217 -3.047", "H 1.809 -0.524 3.001", "H 2.619 -1.121 0.935", "H 3.008 0.976 1.755", "H -0.777 0.127 -1.619", "H -1.049 1.010 -0.249", "H -0.980 2.508 1.223", "H 0.840 0.090 -2.995", "H -0.235 1.097 -3.440", "H 0.267 1.606 0.897"], "the products' complex": ["F -1.573 1.117 3.161", "Si -1.137 1.023 1.583", "F -2.356 0.806 0.507", "F -1.320 2.695 1.440", "Si 0.253 0.889 -2.322", "F -1.067 -0.693 1.765", "O 0.437 1.125 1.118", "O -0.159 -2.651 0.116", "O 2.048 -1.087 0.722", "H 0.184 0.811 -3.804", "H -0.412 -0.303 -1.746", "H -0.433 2.123 -1.872", "H 0.961 0.294 1.028", "H -0.630 -1.984 0.660", "H -0.441 -2.467 -0.794", "H 1.378 -1.737 0.405", "H 2.589 -0.884 -0.057", "H 1.677 0.921 -1.910"]}, "run_times": ["search by a learned potential (OrbMol-v2) plus a model of solvation, 2 runs (10 to 18 atoms): 170 to 1,313 s each on 16 vCPUs (AMD EPYC, Intel Xeon).", "convergence of saddles, with the descents to their ends, by B3LYP-D4 in C-PCM water, in PySCF, 13 runs (18 atoms): 42 to 1,608 s each on 8 vCPUs (AMD EPYC, Intel Xeon).", "relaxation of the lowest candidates by B3LYP-D4 in C-PCM water, in PySCF, 4 runs (18 atoms): 174 to 294 s each on 8 vCPUs (AMD EPYC, Intel Xeon).", "vibrations by B3LYP-D4 in C-PCM water, in PySCF, 7 runs (18 atoms): 214 to 477 s each on 16 vCPUs (AMD EPYC, Intel Xeon).", "search by a learned potential (OrbMol-v2) plus a model of solvation, 4 runs (2 to 8 atoms): 11 to 22 s each on 4 vCPUs (AMD EPYC, Intel Xeon).", "relaxation of the lowest candidates by B3LYP-D4 in C-PCM water, in PySCF, 5 runs (2 to 10 atoms): 12 to 149 s each on 4 vCPUs (AMD EPYC, Intel Xeon).", "vibrations by B3LYP-D4 in C-PCM water, in PySCF, 5 runs (2 to 10 atoms): 7 to 79 s each on 4 vCPUs (AMD EPYC, Intel Xeon).", "def2-TZVPD single points in PySCF, in four functionals in SMD water, and in ωB97M-V also in C-PCM and a vacuum, 12 runs (2 to 18 atoms): 11 to 355 s each on 4 vCPUs (AMD EPYC, Intel Xeon)."]}